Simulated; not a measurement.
{"formula": "Sr2BiScO6", "space_group": "P2_1/c", "property": "point defect", "of": {"defect": "Bi vacancy"}, "method": {"name": "HSE06 supercell at one k-point, with the atoms held where r²SCAN left them after a search in PBEsol, and corrected for its size, with a higher spin's energy counted from its closed shell's by a second code", "program": "VASP 6.6.1, with our DFT code for the band gap and the permittivities, our DFT code for the energy of a higher spin against its closed shell, and pydefect 0.10.1 for the correction", "known_error": "This sort of defect wasn't checked systematically, but donors' levels deeper than 0.1 eV were 0.3 eV from measured ones on average, and anion vacancies' 0.5 eV. None of those checks against measurement had a state whose energy was counted from its closed shell's by a second code, as one is here."}, "notes": ["Charges from +3 to −5 were calculated, in a supercell of 80 atoms whose images lie 11.6 Å apart. There, at one mean-value k-point, away from Γ, VASP relaxed 83 defect structures with PBEsol, and then, with r²SCAN, the best at each charge that the defect held. A relaxation stops, often at its first step in the second functional, once it is predicted to gain under 4 meV more in the first or 8 meV in the second, and that gain is counted. One that runs out of steps may have up to 50 meV left. The size correction (after Kumagai and Oba) uses a static permittivity of 19 to 22 by axis.", "In such a compound of Bi, HSE06's gap may be too wide as well as too narrow, and the levels' depths err with it.", "The remaining notes are on the crystal's structure and ground state.", "The gap in r²SCAN is typically 20 to 30% too narrow, by our tests."], "caution": "Some of these results are doubtful; see the notes after them.", "structure": {"cell": {"a": 5.785, "b": 5.827, "c": 10.029, "beta": 125.2}, "sites": [["Sr", "4e", 0.2574, 0.0331, 0.7502], ["Bi", "2a", 0, 0, 0], ["Sc", "2d", 0.5, 0, 0.5], ["O", "4e", 0.1755, 0.0186, 0.2499], ["O", "4e", 0.252, 0.714, 0.0393], ["O", "4e", 0.3254, 0.2139, 0.0393]], "relaxed_in": "r²SCAN", "starting_structure": "a calculated one from the Alexandria database"}, "values": {"host_band_gap_eV": 3.7, "stable_charges": null, "transition_levels": [{"charges": "+3/+2", "above_valence_band_eV": 1.42, "below_conduction_band_eV": 2.28}, {"charges": "+2/-1", "above_valence_band_eV": null, "below_conduction_band_eV": null}, {"charges": "-1/-5", "above_valence_band_eV": null, "below_conduction_band_eV": null}]}, "ground_state": {"method": "r²SCAN", "program": "our DFT code", "energy_above_hull_meV_per_atom": 0, "magnetic_order": "none"}, "notes_on_the_results": {"notes": ["VASP then ran HSE06 on ten of the defect's structures and on the perfect cell, with the atoms held. Those are the states that were stable in r²SCAN or might become so, and the hybrid hasn't tested any other charge. The valence-band top is the perfect cell's highest level, moved by r²SCAN's step from its k-point to the true top, and the gap of 3.7 eV is HSE06's by our DFT code. These values leave out spin–orbit coupling, which widens the ground state's gap by 0.03 eV.", "The study in r²SCAN has these doubts. The closed shell at a charge of +1 came out unstable beside a stable open one, from whose structure it wasn't started. So a lower form or spin of it may have been missed, and its energy and levels aren't settled. That charge may be the lowest in mid-gap, so the energy there isn't settled. With the Fermi level at the conduction-band bottom, Sc on Bi's site and a distant vacancy of Sc together may cost less, so there this vacancy may turn into such a pair. The hybrid ran only on its structures, so a level beside a charge of +1 isn't settled here either.", "As the Fermi level rises through the gap, the defect's charge seems to go from +3 to +2, then −1, then −5. (+3/+2) lies 1.42 eV above the valence-band top and 2.28 eV below the conduction-band bottom. (+2/−1) isn't settled, and came out 1.89 eV above the valence-band top and 1.81 eV below the conduction-band bottom. It takes more than one electron at once (negative U), and there the charge +1 lies 0.37 eV higher and 0 lies 0.44 eV higher.", "At a charge of −5, its 6 nearest O (at first 2.10 Å away) move about 0.2 Å outwards. At a charge of −1, one O atom nearby moves 1.8 Å, and then has 2 O at 1.46 Å. At a charge of +2, with one unpaired electron and 77% of the atoms' spin on two O, one O atom nearby moves 1.6 Å, and then has 2 O at 1.41 to 1.47 Å, while one other O atom moves 1.4 Å, and 5 atoms have between them formed 3 O–O bonds of 1.41 to 1.47 Å. At a charge of +3, with two unpaired electrons and 81% of the atoms' spin on four O, one O atom nearby moves 1.6 Å, and then has 2 O at 1.38 to 1.43 Å, while one other O atom moves 1.5 Å, and 5 atoms have between them formed 3 O–O bonds of 1.34 to 1.43 Å.", "Where a closed shell's last filled and first empty orbitals lay close in energy and were at least partly localised, our DFT code relaxed it in r²SCAN both without spin and as a triplet. For the charge of +3, where they lay 0.44 eV apart, the triplet was then relaxed in VASP too, and there it lies 0.36 eV lower than the closed shell, and so takes its place. Our DFT code then ran HSE06 on both spins, each held at its own structure in r²SCAN. The higher spin's energy is VASP's for the closed shell plus our DFT code's difference, and its atoms' spins are our DFT code's, by Hirshfeld's partition. In HSE06 the triplet at +3 is 0.67 eV lower than the closed shell, and takes its place. No state with opposed spins and no net moment was sought.", "At a charge of +2, HSE06 leaves a force of 2.1 eV/Å, net of any in the perfect cell, on an atom, so that state might gain up to some tenths of an eV by relaxing.", "At a charge of +3 at least one starting structure didn't settle, or rearranged the whole cell, and is left out. At a charge of −3 or above, the vacancy's holes can bond the anions around it in many ways. So further starting structures brought those anions together, or moved one towards the empty site. The most promising new structures, if any, were also relaxed in r²SCAN, and count where it finds them clearly lower. A still lower one isn't ruled out. At a charge of −5 the correction for the cell's size is 3.7 eV. It takes the charge as a point, and hasn't been tested here at so high a charge, so what rests on that state is less sure than usual.", "Each charge's spin was chosen at a k-point that splits degenerate levels, and in PBEsol unless another came close there or a triplet was run as above, so a higher one may be the true one. Only the nearest neighbours are listed, so longer bonds may be left out.", "Separate calculations, on this crystal or similar ones, suggest that, at a charge of −2, −3, −4 or −5, the vacancy may have a lower structure than this search found, in which an atom of another element has left its own site for the empty one. So the values that this is estimated to change most aren't given, and others may be off by some tenths of an eV. The other values and notes are for the structures that were found, which may persist behind a barrier that wasn't calculated."]}, "run_times": {"this_property": ["Our DFT code, r²SCAN single point (20 atoms, 36 k-points): 10 s on 4 vCPUs (AMD EPYC).", "Our DFT code, HSE06 single point with band energies (20 atoms, 36 k-points, bands at 5 k-points): 2.4 min on 16 vCPUs (AMD EPYC).", "Our DFT code, r²SCAN single point with band energies (20 atoms, 64 k-points, bands at 4 k-points): 16 s on 4 vCPUs (AMD EPYC).", "Our DFT code, r²SCAN DFPT Γ-point phonons, permittivity and Born charges with their ground state (20 atoms, 60 k-points, further k-points of its own for the field's response): 54 s on 16 vCPUs (AMD EPYC).", "pydefect, finite-size charge corrections, 113 runs: 2 to 5 s each on 4 vCPUs, summing to 4.8 min.", "Our DFT code, r²SCAN relaxation of a supercell's atoms, to compare its spins, 2 runs (79 atoms, 1 k-point): 1.7 min (3 steps) and 26 min (spin-polarised, 7 steps) on 4 vCPUs (Intel Xeon).", "Our DFT code, HSE06 single point of a supercell, to compare its spins, 2 runs (79 atoms, 1 k-point): 2.8 min and 14 min (spin-polarised) on 4 vCPUs (Intel Xeon).", "Its runs, timed or not, include those on the perfect crystal, and the semilocal search for the defect's structures."]}}